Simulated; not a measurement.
{"film": "amorphous Hf₂Si₂O₅N₂", "gas": "H₂O", "bond": "Hf–N", "reaction": "Hf–N + H₂O → Hf–OH + H–N", "method": "Plane-wave PAW DFT in VASP 6.6.1, at Γ, in fixed periodic cells with one molecule and no spin. The learned potential PET-MAD, with D3(BJ), proposed paths from each bond's roomiest sides, chose the bonds that DFT repeats, and chose the optimiser's steps. r²SCAN+rVV10 converged every minimum and saddle on its own forces at 400 eV, and relaxed down both sides of each saddle. Vibrations, and the energies that an outcome or a doubt quotes, are also at those settings. The other energies are single points at those structures, at 600 eV and with harder PAW datasets for most non-metals, in r²SCAN+rVV10, r²SCAN, rev-vdW-DF2 and PBE0-D3(BJ), of which the last three may prefer other structures. The top and the products were also tried as a triplet and with opposed spins, in r²SCAN+rVV10.", "cells": "The film is modelled by 6 periodic cells, with no surface, which were chosen from 12 for a low energy, a wide gap and few dangling bonds. First the learned potential PET-MAD-S 1.6 quenched them from the melt at a median of about 70 K/ps, with springs to keep hot anions from pairing. r²SCAN, in an earlier build of our DFT code, then aged each by keeping whichever of over 100 local disturbances lowered it, and r²SCAN+rVV10 relaxed it to zero stress. This record uses 3 of them, with their atoms relaxed again in VASP.", "atoms_in_a_cell": {"Hf": 20, "N": 20, "O": 50, "Si": 20}, "check_against_measurements": "These reactions missed our check against the literature, which is thin, and covers only H₂O and H₂ at Si–O, Ge–O, Si–Si and Si–N. With zero-point energies, r²SCAN+rVV10's lowest energies of reaction were 0.5 to 1.6 eV under four measured enthalpies, in silica, a sodium silicate and amorphous silicon, with one sign right. That mean error of 1.1 eV, or 530% of their size, misses both our first mark of 35% and the looser 0.3 eV that replaced it. Looking afterwards, we found each measured value between our lowest and typical ones, so these quickly made cells' most strained bonds are probably weaker than those that such measurements see. Only two of three measured orders were right, as H₂ came out harder to free from silicon than from its nitride. Two barriers met their mark of 25% on average, which says little: H₂'s release from silicon was 36% too high, and SiO₂'s typical barrier for H₂O matched a value that a model only extrapolates from the growth of cracks.", "known_errors": "In 14 such reactions of small molecules, all four functionals put the top too low against CCSD(T), by 0.16 to 0.23 eV on average (12 to 18%). So their agreement doesn't bound the error, and a rate may be 10³ to 10⁴ times too high at 25 °C, though tunnelling would raise the true one. Their energies of reaction were 0.03 to 0.05 eV off (4 to 8%). At 26 bonds in films, none of them a sulphide or selenide, our second DFT code agreed in r²SCAN+rVV10 to about 0.01 eV (1 to 2%). So did a 2×2×2 mesh, but for In₂O₃ and silicon's Si–Si, where it was 0.05 to 0.08 eV higher (3 to 13%). The search can miss the molecule's lowest pose near a bond, which leaves a barrier too low. The rest is by the learned potential. In a cell twice as wide, tops moved by 0.05 eV on average (3%) and products by 0.08 eV (13%), mostly down. The choice of random bonds leaves a typical value unsure by about 0.2 eV (11% of a top, and 27% of an energy of reaction), and a lowest value depends on these cells' few most strained bonds. The search is less sure in a film with a metal. In three of six such cases, twice the effort found a top or products 0.3 to 0.4 eV lower (about half the lowest values' mean size). It moved medians by up to 0.4 eV (45% of their mean size) for H₂O, and by up to 1.9 eV (160%) for HBr in Al₂O₃, so a large molecule's typical values in a dense film mean little.", "definitions": "The molecule H–Y splits across one of the film's bonds M–X, to give M–Y and X–H. Here M is Hf, X is N, and Y is the molecule's O. At a metal, Y usually ends among several cations, of which M is only one and needn't be the nearest, so a film's different bonds can give much the same products. Energies over the free gas include the strain of making room in a cell of fixed volume, which a surface would spare, and which can outweigh the bonds' own energies in a dense film or for a large molecule. The molecule reacts alone, inside the film. A second molecule, a surface, a charge or a radical can lower the barrier greatly. Other reactions, as where H goes to an atom that isn't bonded to M, weren't searched, and may be easier or end lower. These products too may lie lower once they have moved further apart. The top is the path's highest saddle, and the barrier counts from the lowest minimum found before it, which is usually the intact molecule near the bond or bound to M. Its way through the film to that minimum isn't included, and may be the slower step. The potential also proposed other forms of the molecule and of the products near the path's two ends, and the ways between those and the path weren't followed. The energy of reaction is that of the products' lowest form found. Where the film relaxed lower once the gas was taken away, energies count from that. Rates are for one bond, by harmonic transition-state theory, with no tunnelling or back reaction. Only the molecule, M, X and X's own H vibrate, none more softly than 60 cm⁻¹. A prefactor goes with the barrier as given, and so holds the zero-point term. The rate at 1 bar is the rate once there times the chance that a molecule is there, in equilibrium with an ideal gas, and free energies have each gas at 1 bar. The film needn't last at these temperatures.", "search": "The cells have 112 such bonds. The potential searched 24 at random, and 24 more whose tops or products were their cell's lowest in a quicker look at the rest. At the random ones it found a saddle at 13, products that didn't last at 3, no path at 3, the molecule splitting at another bond first at 3 and other bonds reacting too or instead at 2. Those counts aren't DFT's. At each bond with a barrier the potential then tried eight more poses of the intact molecule, and any in which the film had moved far or settled was passed over. DFT relaxed the lowest if it looked likely to add at least 0.08 eV and a tenth to the barrier, beyond any lasting change of the film at the path's start. ", "summary_eV": {"the lowest top over the free gas": {"r²SCAN+rVV10": -0.72, "r²SCAN": -0.44, "rev-vdW-DF2": -0.56, "PBE0-D3(BJ)": -0.57, "note": "M and X stay bonded."}, "the barrier at the bond with the lowest top": {"r²SCAN+rVV10": 0.17, "r²SCAN": 0.18, "rev-vdW-DF2": 0.13, "PBE0-D3(BJ)": 0.21, "note": "M and X stay bonded."}, "the lowest energy of reaction": {"r²SCAN+rVV10": -1.78, "r²SCAN": -1.51, "rev-vdW-DF2": -1.56, "PBE0-D3(BJ)": -1.62, "note": "M and X stay bonded."}, "a typical top over the free gas": {"r²SCAN+rVV10": 0.68, "r²SCAN": 0.95, "rev-vdW-DF2": 0.85, "PBE0-D3(BJ)": 0.8, "note": "It's over 3 bonds. The potential found a path of this reaction's own at only 13 of 24 random bonds. M and X stay bonded at 3 of them. A doubt at one of them: The path's own end is only 0.09 eV under its top, so the way on to the products' lowest form may pass higher."}, "a typical barrier": {"note": "None is given at a metal, where it would mostly measure dragging a bound molecule from another cation to a crowded bond."}, "a typical energy of reaction": {"r²SCAN+rVV10": 0.21, "r²SCAN": 0.48, "rev-vdW-DF2": 0.41, "PBE0-D3(BJ)": 0.33, "note": "It's over 3 bonds. The potential found a path of this reaction's own at only 13 of 24 random bonds. M and X stay bonded at 3 of them."}}, "methods_agree_on": {"the sign of the lowest energy of reaction": true, "the sign of a typical energy of reaction": true, "the order of the bonds' tops": true, "the order of their energies of reaction": true}, "bonds": [{"cell": 1, "atoms_M_and_X": [3, 37], "chosen_for": "being typical", "outcome": "The path has one saddle. The molecule rests on another atom than M, and the barrier includes its move from there, where it may split more easily. M and X stay bonded in the products.", "over_the_free_gas_and_the_bare_film_eV": {"before the top": {"r²SCAN+rVV10": -0.89, "r²SCAN": -0.6, "rev-vdW-DF2": -0.68, "PBE0-D3(BJ)": -0.81}, "top": {"r²SCAN+rVV10": 0.78, "r²SCAN": 1.06, "rev-vdW-DF2": 0.93, "PBE0-D3(BJ)": 0.9}, "products": {"r²SCAN+rVV10": 0.17, "r²SCAN": 0.46, "rev-vdW-DF2": 0.36, "PBE0-D3(BJ)": 0.31}}, "barrier_eV": {"r²SCAN+rVV10": 1.67, "r²SCAN": 1.66, "rev-vdW-DF2": 1.61, "PBE0-D3(BJ)": 1.71}, "r²SCAN+rVV10": {"zero-point_energies_to_add_eV": {"before the top": 0.08, "top": 0.0, "products": 0.13}, "top's_imaginary_wavenumber_with_the_rest_of_the_film_held_per_cm": 606, "bare_film": {"M's_neighbours_Å": "O 2.07, N 2.08, O 2.09, N 2.14, O 2.22, O 2.27, O 2.60", "X's_neighbours_Å": "Si 1.65, Hf 2.04, Hf 2.08", "angles_at_X_from_M_degrees": [106, 122], "distances_Å": {"M–X": 2.08}, "Bader_charges": {"M": 2.56, "X": -1.93}, "gap_at_Γ_eV": {"r²SCAN+rVV10": 3.65, "PBE0-D3(BJ)": 5.32}}, "before the top": {"distances_Å": {"M–X": 2.12, "M–Y": 3.3, "Y–H": 0.99, "X–H": 2.08}, "Bader_charges": {"M": 2.56, "X": -1.95, "Y": -1.32, "H": 0.62}, "Y's_neighbours_Å": "H 0.99, H 1.08, Hf 2.18, Hf 2.74", "other_bonds_changed": {"made": {"Hf–O(Y)": 1}}, "gap_at_Γ_eV": {"r²SCAN+rVV10": 3.62, "PBE0-D3(BJ)": 5.3}}, "top": {"distances_Å": {"M–X": 2.2, "M–Y": 2.76, "Y–H": 1.24, "X–H": 1.27}, "Bader_charges": {"M": 2.54, "X": -1.92, "Y": -1.31, "H": 0.54}, "other_bonds_changed": {"made": {"Hf–O(Y)": 2}, "parted": {"Hf(M)–O": 1}}, "gap_at_Γ_eV": {"r²SCAN+rVV10": 3.29, "PBE0-D3(BJ)": 4.96}}, "products": {"distances_Å": {"M–X": 2.2, "M–Y": 2.23, "Y–H": 3.76, "X–H": 1.04}, "Bader_charges": {"M": 2.56, "X": -1.77, "Y": -1.33, "H": 0.4}, "Y's_neighbours_Å": "H 0.98, Hf 2.23, Hf 2.29, Hf 2.33", "other_bonds_changed": {"made": {"Hf–O(Y)": 2}, "parted": {"Hf(M)–O": 1}}, "gap_at_Γ_eV": {"r²SCAN+rVV10": 3.38, "PBE0-D3(BJ)": 5.05}}, "atoms_about_M_at_the_top_Å": "Hf(M) 0.00 0.00 0.00; O -0.69 -0.31 -1.87; N 1.12 -1.71 0.14; O -1.18 0.23 1.66; O 1.76 0.62 -0.91; N(X) 0.01 2.19 0.22; H(H) -1.10 2.00 -0.39; O -1.34 -2.18 0.07; O(Y) -2.20 1.52 -0.68; Hf -2.69 -0.84 -1.53; Hf 1.70 2.66 -0.93; O -3.33 -0.52 0.24; Si -0.73 3.09 1.44; H -2.52 2.18 -1.35; O 0.09 2.41 -2.73; Hf -3.27 1.10 1.44; O -0.04 2.61 2.92; O -2.30 2.82 1.65; N -4.06 0.31 -2.37; O 1.86 4.35 0.66; N -0.66 4.76 1.12; O -2.73 3.62 -2.51; O -4.97 1.65 -0.03", "rates": {"25 °C": {"log10_prefactor_per_s": 14.1, "log10_rate_once_there_per_s": -14.2, "log10_rate_at_1_bar_per_s": -14.2, "its_range_over_the_methods": [-14.9, -13.2], "free_energy_of_reaction_eV": 0.76}, "400 °C": {"log10_prefactor_per_s": 13.5, "log10_rate_once_there_per_s": 1.0, "log10_rate_at_1_bar_per_s": -1.4, "its_range_over_the_methods": [-3.5, -1.4], "free_energy_of_reaction_eV": 1.43}, "900 °C": {"log10_prefactor_per_s": 13.4, "log10_rate_once_there_per_s": 6.2, "log10_rate_at_1_bar_per_s": 1.2, "its_range_over_the_methods": [0.0, 1.2], "free_energy_of_reaction_eV": 2.28}}}}, {"cell": 2, "atoms_M_and_X": [4, 37], "chosen_for": "a low top", "outcome": "The path has one saddle. The barrier counts from another minimum of the molecule's, which lies 0.05 eV under the path's start. The products' lowest form is 0.31 eV under the path's own end. M and X stay bonded in the products.", "over_the_free_gas_and_the_bare_film_eV": {"before the top": {"r²SCAN+rVV10": -0.89, "r²SCAN": -0.62, "rev-vdW-DF2": -0.69, "PBE0-D3(BJ)": -0.79}, "top": {"r²SCAN+rVV10": -0.71, "r²SCAN": -0.43, "rev-vdW-DF2": -0.53, "PBE0-D3(BJ)": -0.58}, "products": {"r²SCAN+rVV10": -1.69, "r²SCAN": -1.43, "rev-vdW-DF2": -1.41, "PBE0-D3(BJ)": -1.59}}, "barrier_eV": {"r²SCAN+rVV10": 0.18, "r²SCAN": 0.19, "rev-vdW-DF2": 0.16, "PBE0-D3(BJ)": 0.21}, "r²SCAN+rVV10": {"zero-point_energies_to_add_eV": {"before the top": 0.12, "top": -0.01, "products": 0.14}, "top's_imaginary_wavenumber_with_the_rest_of_the_film_held_per_cm": 690, "bare_film": {"M's_neighbours_Å": "O 1.98, N 2.01, N 2.10, O 2.23, O 2.24", "X's_neighbours_Å": "Hf 2.01, Hf 2.15, Hf 2.32, Hf 2.53", "angles_at_X_from_M_degrees": [96, 103, 151], "distances_Å": {"M–X": 2.01}, "Bader_charges": {"M": 2.42, "X": -1.72}, "gap_at_Γ_eV": {"r²SCAN+rVV10": 3.14, "PBE0-D3(BJ)": 4.85}}, "before the top": {"distances_Å": {"M–X": 2.04, "M–Y": 2.32, "Y–H": 1.02, "X–H": 3.69}, "Bader_charges": {"M": 2.46, "X": -1.72, "Y": -1.36, "H": 0.66}, "Y's_neighbours_Å": "H 1.00, H 1.02, Hf 2.32, Hf 2.36", "other_bonds_changed": {"made": {"Hf–O(Y)": 1}}, "gap_at_Γ_eV": {"r²SCAN+rVV10": 3.04, "PBE0-D3(BJ)": 4.72}}, "top": {"distances_Å": {"M–X": 2.07, "M–Y": 2.5, "Y–H": 1.14, "X–H": 1.47}, "Bader_charges": {"M": 2.46, "X": -1.73, "Y": -1.32, "H": 0.57}, "other_bonds_changed": {"made": {"Hf–O(Y)": 1}}, "gap_at_Γ_eV": {"r²SCAN+rVV10": 3.08, "PBE0-D3(BJ)": 4.77}}, "products": {"distances_Å": {"M–X": 2.16, "M–Y": 2.13, "Y–H": 3.65, "X–H": 1.03}, "Bader_charges": {"M": 2.52, "X": -1.62, "Y": -1.3, "H": 0.38}, "Y's_neighbours_Å": "H 0.97, Hf 2.13, Hf 2.22", "other_bonds_changed": {"made": {"Hf–O(Y)": 1}, "parted": {"Hf–O": 1}}, "gap_at_Γ_eV": {"r²SCAN+rVV10": 3.16, "PBE0-D3(BJ)": 4.85}}, "atoms_about_M_at_the_top_Å": "Hf(M) 0.00 0.00 0.00; O -1.18 1.08 -1.19; N(X) -1.26 -1.58 -0.43; N -0.98 1.18 1.40; O 1.76 0.30 1.30; H(H) -0.90 -1.80 0.98; O 1.51 0.28 -1.66; O(Y) -0.46 -1.46 1.98; H 0.25 -2.07 2.30; N 1.44 -3.00 0.27; Hf 0.03 -3.00 -1.49; Si -0.87 1.18 3.12; Hf -3.13 -0.09 -1.49; O 0.36 0.33 3.83; Hf -2.92 -3.27 -0.06; O -4.14 -1.62 -0.52; O -2.20 -3.41 1.99; O -1.26 -4.34 -0.73; Hf -2.15 -1.84 3.61", "rates": {"25 °C": {"log10_prefactor_per_s": 15.0, "log10_rate_once_there_per_s": 12.0, "log10_rate_at_1_bar_per_s": 12.0, "its_range_over_the_methods": [11.5, 12.3], "free_energy_of_reaction_eV": -1.09}, "400 °C": {"log10_prefactor_per_s": 14.2, "log10_rate_once_there_per_s": 12.8, "log10_rate_at_1_bar_per_s": 10.1, "its_range_over_the_methods": [8.0, 10.1], "free_energy_of_reaction_eV": -0.43}, "900 °C": {"log10_prefactor_per_s": 14.0, "log10_rate_once_there_per_s": 13.2, "log10_rate_at_1_bar_per_s": 7.9, "its_range_over_the_methods": [6.7, 7.9], "free_energy_of_reaction_eV": 0.41}}}}, {"cell": 2, "atoms_M_and_X": [12, 31], "chosen_for": "a low top and low products", "outcome": "The path has one saddle. The barrier counts from another minimum of the molecule's, which lies 0.05 eV under the path's start. The products' lowest form is 0.30 eV under the path's own end. M and X stay bonded in the products.", "over_the_free_gas_and_the_bare_film_eV": {"before the top": {"r²SCAN+rVV10": -0.89, "r²SCAN": -0.62, "rev-vdW-DF2": -0.69, "PBE0-D3(BJ)": -0.79}, "top": {"r²SCAN+rVV10": -0.72, "r²SCAN": -0.44, "rev-vdW-DF2": -0.56, "PBE0-D3(BJ)": -0.57}, "products": {"r²SCAN+rVV10": -1.78, "r²SCAN": -1.51, "rev-vdW-DF2": -1.56, "PBE0-D3(BJ)": -1.62}}, "barrier_eV": {"r²SCAN+rVV10": 0.17, "r²SCAN": 0.18, "rev-vdW-DF2": 0.13, "PBE0-D3(BJ)": 0.21}, "r²SCAN+rVV10": {"zero-point_energies_to_add_eV": {"before the top": 0.12, "top": -0.01, "products": 0.12}, "top's_imaginary_wavenumber_with_the_rest_of_the_film_held_per_cm": 1034, "bare_film": {"M's_neighbours_Å": "N 2.01, O 2.02, N 2.08, O 2.10, N 2.33", "X's_neighbours_Å": "Si 1.69, Hf 2.08, Hf 2.08", "angles_at_X_from_M_degrees": [97, 117], "distances_Å": {"M–X": 2.08}, "Bader_charges": {"M": 2.46, "X": -1.97}, "gap_at_Γ_eV": {"r²SCAN+rVV10": 3.14, "PBE0-D3(BJ)": 4.85}}, "before the top": {"distances_Å": {"M–X": 2.1, "M–Y": 2.36, "Y–H": 1.02, "X–H": 3.13}, "Bader_charges": {"M": 2.48, "X": -1.97, "Y": -1.36, "H": 0.66}, "Y's_neighbours_Å": "H 1.00, H 1.02, Hf 2.32, Hf 2.36", "other_bonds_changed": {"made": {"Hf–O(Y)": 1}}, "gap_at_Γ_eV": {"r²SCAN+rVV10": 3.04, "PBE0-D3(BJ)": 4.72}}, "top": {"distances_Å": {"M–X": 2.15, "M–Y": 2.93, "Y–H": 1.23, "X–H": 1.38}, "Bader_charges": {"M": 2.46, "X": -1.94, "Y": -1.32, "H": 0.54}, "other_bonds_changed": {"made": {"Hf–O(Y)": 1}}, "gap_at_Γ_eV": {"r²SCAN+rVV10": 3.0, "PBE0-D3(BJ)": 4.68}}, "products": {"distances_Å": {"M–X": 2.26, "M–Y": 2.22, "Y–H": 4.05, "X–H": 1.04}, "Bader_charges": {"M": 2.51, "X": -1.86, "Y": -1.33, "H": 0.46}, "Y's_neighbours_Å": "H 0.97, Hf 2.22, Hf 2.24", "other_bonds_changed": {"made": {"Hf–O(Y)": 1}}, "gap_at_Γ_eV": {"r²SCAN+rVV10": 2.87, "PBE0-D3(BJ)": 4.57}}, "atoms_about_M_at_the_top_Å": "Hf(M) 0.00 0.00 0.00; N 1.11 -0.36 -1.62; O 1.46 0.93 1.02; O -0.95 1.80 -0.29; N(X) -0.79 -1.54 1.28; N -1.27 -1.52 -1.30; H(H) -1.94 -0.80 1.11; Si 0.15 -1.55 -2.38; Si -1.20 -2.67 0.03; O(Y) -2.86 -0.14 0.63; H -3.27 -0.77 -0.01; Hf -2.76 1.37 -1.54; Hf -0.06 -1.48 3.30; O -2.33 1.83 2.29; O -2.69 -3.42 0.28; N -3.75 2.54 -0.13; N -4.02 -0.10 -2.13; O -4.80 -1.88 0.40; O -3.81 -2.38 2.59; Hf -4.82 -0.36 2.05", "rates": {"25 °C": {"log10_prefactor_per_s": 15.0, "log10_rate_once_there_per_s": 12.2, "log10_rate_at_1_bar_per_s": 12.2, "its_range_over_the_methods": [11.4, 12.9], "free_energy_of_reaction_eV": -1.2}, "400 °C": {"log10_prefactor_per_s": 14.2, "log10_rate_once_there_per_s": 12.9, "log10_rate_at_1_bar_per_s": 10.2, "its_range_over_the_methods": [8.0, 10.2], "free_energy_of_reaction_eV": -0.54}, "900 °C": {"log10_prefactor_per_s": 14.0, "log10_rate_once_there_per_s": 13.3, "log10_rate_at_1_bar_per_s": 7.9, "its_range_over_the_methods": [6.7, 7.9], "free_energy_of_reaction_eV": 0.29}}}}, {"cell": 3, "atoms_M_and_X": [10, 25], "chosen_for": "being typical", "outcome": "The path has one saddle. The products' lowest form is 0.25 eV under the path's own end. M and X stay bonded in the products.", "over_the_free_gas_and_the_bare_film_eV": {"before the top": {"r²SCAN+rVV10": -0.29, "r²SCAN": -0.03, "rev-vdW-DF2": -0.08, "PBE0-D3(BJ)": -0.26}, "top": {"r²SCAN+rVV10": 0.64, "r²SCAN": 0.9, "rev-vdW-DF2": 0.8, "PBE0-D3(BJ)": 0.74}, "products": {"r²SCAN+rVV10": 0.28, "r²SCAN": 0.55, "rev-vdW-DF2": 0.49, "PBE0-D3(BJ)": 0.4}}, "barrier_eV": {"r²SCAN+rVV10": 0.93, "r²SCAN": 0.93, "rev-vdW-DF2": 0.88, "PBE0-D3(BJ)": 1.0}, "r²SCAN+rVV10": {"zero-point_energies_to_add_eV": {"before the top": 0.1, "top": -0.01, "products": 0.12}, "top's_imaginary_wavenumber_with_the_rest_of_the_film_held_per_cm": 546, "bare_film": {"M's_neighbours_Å": "N 2.16, O 2.17, N 2.17, O 2.22, O 2.27, O 2.32, N 2.41, O 2.61", "X's_neighbours_Å": "Si 1.72, Hf 2.16, Hf 2.17, Hf 2.33", "angles_at_X_from_M_degrees": [90, 109, 125], "distances_Å": {"M–X": 2.17}, "Bader_charges": {"M": 2.52, "X": -1.97}, "gap_at_Γ_eV": {"r²SCAN+rVV10": 3.23, "PBE0-D3(BJ)": 4.96}}, "before the top": {"distances_Å": {"M–X": 2.21, "M–Y": 2.42, "Y–H": 1.06, "X–H": 2.87}, "Bader_charges": {"M": 2.54, "X": -1.96, "Y": -1.36, "H": 0.64}, "Y's_neighbours_Å": "H 1.00, H 1.06, Hf 2.32, Hf 2.42", "other_bonds_changed": {"made": {"Hf–O(Y)": 1}}, "gap_at_Γ_eV": {"r²SCAN+rVV10": 3.27, "PBE0-D3(BJ)": 4.99}}, "top": {"distances_Å": {"M–X": 2.33, "M–Y": 2.35, "Y–H": 1.19, "X–H": 1.29}, "Bader_charges": {"M": 2.53, "X": -1.93, "Y": -1.33, "H": 0.52}, "other_bonds_changed": {"made": {"Hf–O(Y)": 1}}, "gap_at_Γ_eV": {"r²SCAN+rVV10": 3.29, "PBE0-D3(BJ)": 5.02}}, "products": {"distances_Å": {"M–X": 2.36, "M–Y": 2.23, "Y–H": 3.28, "X–H": 1.04}, "Bader_charges": {"M": 2.55, "X": -1.79, "Y": -1.34, "H": 0.39}, "Y's_neighbours_Å": "H 0.98, Hf 2.23, Hf 2.28, Hf 2.46", "other_bonds_changed": {"made": {"Hf–O(Y)": 2}}, "gap_at_Γ_eV": {"r²SCAN+rVV10": 3.25, "PBE0-D3(BJ)": 4.97}}, "atoms_about_M_at_the_top_Å": "Hf(M) 0.00 0.00 0.00; N 1.82 -1.12 0.04; H(H) -0.77 -0.90 -1.83; O -0.94 1.94 0.62; O -0.51 -1.85 1.20; O 0.22 1.21 -1.92; O 0.41 0.42 2.23; N(X) -1.77 -0.16 -1.50; O(Y) 0.29 -1.44 -1.83; N 1.82 1.57 0.01; O -2.30 -0.13 1.17; Si 1.80 1.58 -1.76; H 0.11 -2.41 -1.87; Hf -2.87 1.49 -0.22; Si -2.92 -1.45 -1.44; Hf 2.70 -1.59 -1.84; N -2.59 -2.59 -0.20; Hf -1.09 0.64 -3.48; O -4.17 -0.47 -0.83; O 0.15 -0.56 -4.40; O 0.59 -3.80 -2.56; O -3.19 -2.24 -2.78; O -2.72 -0.10 -4.27", "rates": {"25 °C": {"log10_prefactor_per_s": 14.5, "log10_rate_once_there_per_s": -1.3, "log10_rate_at_1_bar_per_s": -5.7, "its_range_over_the_methods": [-10.2, -5.7], "free_energy_of_reaction_eV": 0.86}, "400 °C": {"log10_prefactor_per_s": 13.8, "log10_rate_once_there_per_s": 6.9, "log10_rate_at_1_bar_per_s": -0.1, "its_range_over_the_methods": [-2.1, -0.1], "free_energy_of_reaction_eV": 1.52}, "900 °C": {"log10_prefactor_per_s": 13.7, "log10_rate_once_there_per_s": 9.7, "log10_rate_at_1_bar_per_s": 2.0, "its_range_over_the_methods": [0.8, 2.0], "free_energy_of_reaction_eV": 2.36}}}, "doubts": ["Some of these results are doubtful; see the notes after them."], "notes_on_the_results": {"doubts": ["The path's own end is only 0.09 eV under its top, so the way on to the products' lowest form may pass higher."]}}, {"cell": 3, "atoms_M_and_X": [17, 31], "chosen_for": "being typical", "outcome": "The path has one saddle. M and X stay bonded in the products.", "over_the_free_gas_and_the_bare_film_eV": {"before the top": {"r²SCAN+rVV10": 0.2, "r²SCAN": 0.46, "rev-vdW-DF2": 0.4, "PBE0-D3(BJ)": 0.29}, "top": {"r²SCAN+rVV10": 0.63, "r²SCAN": 0.89, "rev-vdW-DF2": 0.82, "PBE0-D3(BJ)": 0.75}, "products": {"r²SCAN+rVV10": 0.17, "r²SCAN": 0.44, "rev-vdW-DF2": 0.37, "PBE0-D3(BJ)": 0.28}}, "barrier_eV": {"r²SCAN+rVV10": 0.43, "r²SCAN": 0.43, "rev-vdW-DF2": 0.42, "PBE0-D3(BJ)": 0.47}, "r²SCAN+rVV10": {"zero-point_energies_to_add_eV": {"before the top": 0.14, "top": 0.0, "products": 0.13}, "top's_imaginary_wavenumber_with_the_rest_of_the_film_held_per_cm": 600, "bare_film": {"M's_neighbours_Å": "O 1.89, O 2.02, O 2.11, N 2.12, N 2.17", "X's_neighbours_Å": "Si 1.71, Hf 2.04, Hf 2.12", "angles_at_X_from_M_degrees": [99, 135], "distances_Å": {"M–X": 2.12}, "Bader_charges": {"M": 2.54, "X": -1.91}, "gap_at_Γ_eV": {"r²SCAN+rVV10": 3.23, "PBE0-D3(BJ)": 4.96}}, "before the top": {"distances_Å": {"M–X": 2.2, "M–Y": 2.23, "Y–H": 0.97, "X–H": 2.89}, "Bader_charges": {"M": 2.57, "X": -1.91, "Y": -1.33, "H": 0.63}, "Y's_neighbours_Å": "H 0.97, H 1.02, Hf 2.23", "gap_at_Γ_eV": {"r²SCAN+rVV10": 3.26, "PBE0-D3(BJ)": 4.98}}, "top": {"distances_Å": {"M–X": 2.32, "M–Y": 2.2, "Y–H": 1.18, "X–H": 1.29}, "Bader_charges": {"M": 2.58, "X": -1.91, "Y": -1.32, "H": 0.56}, "gap_at_Γ_eV": {"r²SCAN+rVV10": 3.25, "PBE0-D3(BJ)": 4.98}}, "products": {"distances_Å": {"M–X": 2.34, "M–Y": 2.14, "Y–H": 3.51, "X–H": 1.03}, "Bader_charges": {"M": 2.58, "X": -1.75, "Y": -1.31, "H": 0.39}, "Y's_neighbours_Å": "H 0.97, Hf 2.14, Hf 2.46, Hf 2.58", "other_bonds_changed": {"made": {"Hf–O(Y)": 1}}, "gap_at_Γ_eV": {"r²SCAN+rVV10": 3.24, "PBE0-D3(BJ)": 4.97}}, "atoms_about_M_at_the_top_Å": "Hf(M) 0.00 0.00 0.00; O -0.06 -1.91 -0.03; O -0.70 0.25 1.89; O -1.99 0.54 -0.43; O(Y) 2.05 -0.44 -0.64; N 0.20 1.19 -1.84; H(H) 2.20 0.37 0.19; N(X) 1.68 1.36 0.83; H 2.41 -1.34 -0.56; O -0.87 2.67 0.63; Si -1.10 1.78 2.01; Hf 1.78 2.57 -0.86; Si 2.66 1.33 2.24; O 2.33 -3.09 -0.41; O 1.99 -1.38 -3.15; O 2.96 1.58 -2.21; O 1.88 0.93 3.66; O 3.80 0.08 2.14; O 4.55 0.88 -0.18; Si 4.34 0.83 -1.77; O 4.45 -1.75 0.51; O 4.39 -0.71 -2.21; Si 4.90 -0.26 0.96; N 3.47 2.78 2.47", "rates": {"25 °C": {"log10_prefactor_per_s": 15.0, "log10_rate_once_there_per_s": 7.8, "log10_rate_at_1_bar_per_s": -5.7, "its_range_over_the_methods": [-10.2, -5.7], "free_energy_of_reaction_eV": 0.76}, "400 °C": {"log10_prefactor_per_s": 14.1, "log10_rate_once_there_per_s": 10.9, "log10_rate_at_1_bar_per_s": 0.0, "its_range_over_the_methods": [-2.0, 0.0], "free_energy_of_reaction_eV": 1.41}, "900 °C": {"log10_prefactor_per_s": 13.9, "log10_rate_once_there_per_s": 12.0, "log10_rate_at_1_bar_per_s": 2.1, "its_range_over_the_methods": [0.9, 2.1], "free_energy_of_reaction_eV": 2.24}}}}], "run_times": ["r²SCAN+rVV10 relaxation of the film alone, in VASP, 3 runs (110 atoms): 228 to 423 s each on 16 vCPUs (AMD EPYC, Intel Xeon).", "a search for the reaction's paths with the learned potential PET-MAD and D3(BJ), 3 runs (113 atoms): 4,502 to 7,326 s each on 8 vCPUs (AMD EPYC).", "r²SCAN+rVV10 search for the saddle and its two sides, in VASP, with the learned potential PET-MAD choosing the steps, 5 runs (113 atoms): 1,335 to 2,322 s each on 16 vCPUs (AMD EPYC, Intel Xeon).", "r²SCAN+rVV10 relaxation of the products, in VASP, with the learned potential PET-MAD choosing the steps, 5 runs (113 atoms): 275 to 440 s each on 16 vCPUs (AMD EPYC).", "r²SCAN+rVV10 relaxation of the film once the gas is taken out, in VASP, with the learned potential PET-MAD choosing the steps, 5 runs (110 atoms): 437 to 997 s each on 16 vCPUs (AMD EPYC, Intel Xeon).", "a search for the molecule's other poses with the learned potential PET-MAD and D3(BJ), 5 runs (113 atoms): 100 to 109 s each on 4 vCPUs (AMD EPYC, Intel Xeon).", "r²SCAN+rVV10 relaxation of the intact molecule, in VASP, with the learned potential PET-MAD choosing the steps, 2 runs (113 atoms): 310 to 453 s each on 16 vCPUs (Intel Xeon).", "single points in r²SCAN+rVV10, then rev-vdW-DF2, then r²SCAN, then PBE0-D3(BJ), in VASP, 19 runs (3 to 113 atoms): 158 to 3,459 s each on 16 vCPUs (AMD EPYC, Intel Xeon).", "r²SCAN+rVV10 vibrations of the reacting atoms, by finite differences, in VASP, 20 runs (110 to 113 atoms): 893 to 3,257 s each on 16 vCPUs (AMD EPYC, Intel Xeon).", "r²SCAN+rVV10 single points with no spin, opposed spins and as a triplet, in VASP, 10 runs (113 atoms): 714 to 3,198 s each on 16 vCPUs (AMD EPYC, Intel Xeon).", "r²SCAN+rVV10 relaxation and vibrations of the free gas, in VASP (3 atoms): 507 s on 16 vCPUs (Intel Xeon)."]}